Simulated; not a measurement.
{"formula": "Mg3Al2Se6", "space_group": "R3", "property": "infrared spectrum", "method": {"name": "r²SCAN+rVV10, from the harmonic vibrations at Γ and the Born charges, with the response to a field in r²SCAN", "program": "dft", "known_error": "In our tests of r²SCAN on 200 measured infrared and Raman lines of 41 crystals, half of the frequencies were within 1.6% and nine in ten within 7%, soft ones worst, but no intensity was compared with a measurement."}, "notes": ["By symmetry, the optical modes are 10A + 10E, seen in both Raman and infrared spectra.", "Only a few kinds of bond are examined in naming a mode's motion, so it may also stretch others.", "The lines are at their harmonic, transverse frequencies. Stability away from Γ wasn't calculated. Intensities are areas, averaged over directions and for a mole of the formula as it's written. A relative one has the largest as 100. Brackets give the direction of the field that is absorbed. Only the main shares of the kinetic energy are given.", "The remaining notes are on the crystal's structure and ground state.", "The gap in r²SCAN+rVV10 is typically 20 to 30% too narrow, by our tests."], "values": {"infrared_active_lines": 20, "strongest_line_cm-1": 330, "its_intensity_km_per_mol": 934, "total_intensity_km_per_mol": 3509, "highest_polar_longitudinal_frequency_cm-1": 393, "lines": [{"frequency_cm-1": 58, "symmetry": "E (⊥ c)", "relative_intensity": 0, "raman_active": true, "kinetic_energy": "Se 80%"}, {"frequency_cm-1": 67, "symmetry": "A (∥ c)", "relative_intensity": 0, "raman_active": true, "kinetic_energy": "Se 90%"}, {"frequency_cm-1": 74, "symmetry": "E (⊥ c)", "relative_intensity": 1, "raman_active": true, "kinetic_energy": "Se 79%, Mg 18%"}, {"frequency_cm-1": 91, "symmetry": "A (∥ c)", "relative_intensity": 0, "raman_active": true, "kinetic_energy": "Se 81%"}, {"frequency_cm-1": 110, "symmetry": "E (⊥ c)", "relative_intensity": 0, "raman_active": true, "kinetic_energy": "Se 78%, Mg 19%"}, {"frequency_cm-1": 112, "symmetry": "A (∥ c)", "relative_intensity": 0, "raman_active": true, "kinetic_energy": "Se 90%"}, {"frequency_cm-1": 125, "symmetry": "E (⊥ c)", "relative_intensity": 0, "raman_active": true, "kinetic_energy": "Se 80%"}, {"frequency_cm-1": 173, "symmetry": "E (⊥ c)", "relative_intensity": 0, "raman_active": true, "kinetic_energy": "Se 97%"}, {"frequency_cm-1": 189, "symmetry": "A (∥ c)", "relative_intensity": 0, "raman_active": true, "kinetic_energy": "Se 97%"}, {"frequency_cm-1": 210, "symmetry": "A (∥ c)", "relative_intensity": 0, "raman_active": true, "kinetic_energy": "Se 98%"}, {"frequency_cm-1": 260, "symmetry": "E (⊥ c)", "relative_intensity": 42, "raman_active": true, "kinetic_energy": "Mg 73%, Se 27%", "motion": "stretches Mg–Se"}, {"frequency_cm-1": 261, "symmetry": "A (∥ c)", "relative_intensity": 29, "raman_active": true, "kinetic_energy": "Mg 82%", "motion": "stretches Mg–Se"}, {"frequency_cm-1": 270, "symmetry": "E (⊥ c)", "relative_intensity": 23, "raman_active": true, "kinetic_energy": "Mg 75%, Se 25%", "motion": "stretches Mg–Se"}, {"frequency_cm-1": 272, "symmetry": "A (∥ c)", "relative_intensity": 55, "raman_active": true, "kinetic_energy": "Mg 81%, Se 16%", "motion": "stretches Mg–Se"}, {"frequency_cm-1": 325, "symmetry": "E (⊥ c)", "relative_intensity": 65, "raman_active": true, "kinetic_energy": "Al 52%, Se 25%, Mg 23%", "motion": "stretches Al–Se"}, {"frequency_cm-1": 330, "symmetry": "E (⊥ c)", "relative_intensity": 100, "raman_active": true, "kinetic_energy": "Mg 47%, Al 31%, Se 23%", "motion": "stretches Mg–Se and Al–Se"}, {"frequency_cm-1": 341, "symmetry": "A (∥ c)", "relative_intensity": 5, "raman_active": true, "kinetic_energy": "Mg 50%, Al 36%", "motion": "stretches Mg–Se and Al–Se"}, {"frequency_cm-1": 349, "symmetry": "A (∥ c)", "relative_intensity": 0, "raman_active": true, "kinetic_energy": "Mg 46%, Al 45%", "motion": "stretches Al–Se and Mg–Se"}, {"frequency_cm-1": 361, "symmetry": "E (⊥ c)", "relative_intensity": 15, "raman_active": true, "kinetic_energy": "Al 80%", "motion": "stretches Al–Se"}, {"frequency_cm-1": 365, "symmetry": "A (∥ c)", "relative_intensity": 36, "raman_active": true, "kinetic_energy": "Al 81%", "motion": "stretches Al–Se"}]}, "structure": {"cell": {"a": 7.109, "c": 19.646}, "sites": [["Mg", "9b", 0.0048, 0.3133, 0], ["Al", "3a", 0, 0, 0.1686], ["Al", "3a", 0, 0, 0.5046], ["Se", "3a", 0, 0, 0.2907], ["Se", "3a", 0, 0, 0.6276], ["Se", "3a", 0, 0, 0.9449], ["Se", "9b", 0.0251, 0.3348, 0.1315]], "relaxed_in": "r²SCAN+rVV10", "starting_structure": "a calculated one, made by putting other elements into a structure from the Materials Project or the Crystallography Open Database and relaxing it with the learned potential PET-OMat"}, "ground_state": {"method": "r²SCAN+rVV10", "program": "dft", "energy_above_hull_meV_per_atom": 49, "magnetic_order": "none"}, "notes_on_the_results": {"notes": ["The Born charges, as means over directions and each element's atoms, are 1.91 for Mg, 2.51 for Al and −1.79 for Se. A line's dipole needn't follow from the mean Born charges, since their principal values run from −2.49 to −0.94 for Se."]}, "run_times": {"this_property": ["r²SCAN+rVV10 finite-difference Γ-point phonons with their ground state (11 atoms, 4×4×4 k-mesh): 3.2 min on 4 vCPUs (AMD EPYC 9R45).", "r²SCAN DFPT permittivity and Born charges with their ground state (11 atoms, 4×4×4 k-mesh, further k-points of its own for the field's response): 78 s on 4 vCPUs (Intel Xeon 6975P-C).", "Together these used 18 vCPU-minutes."]}}